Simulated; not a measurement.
{"formula": "Ti2NiGa", "space_group": "P4/mmm", "property": "optical response and colour of a metal", "method": {"name": "r²SCAN", "program": "dft", "known_error": "In our tests on 21 metals, its reflectance near 633 nm missed the measured one by 4 percentage points in the median, but by 19 to 28 in copper, TiN and AuAl₂, and in an earlier test by 38 in VN."}, "notes": ["The spectrum is that of independent particles, without local fields or spin–orbit coupling. The free electrons' damping isn't calculated, but taken as 0.1 eV. The transitions between bands are smeared by 0.1 eV, and their lifetimes, which would smooth peaks and dips, are left out.", "A reflectance is a flat surface's at normal incidence, and the colour is that of its mirror reflection in daylight. They and ε are means over polarisations. The film is free-standing and has that mean ε, and the sunlight is AM1.5G. The sphere is far smaller than the wavelength, and a value for a range is a mean over photon energy.", "These are the figures of the magnetic order that is given, and can change much with that order. The plasma energy and colour can be far off if the moments are false. Its magnetic order, with its orbitals, has less symmetry than the structure, and so adds to any difference between polarisations. Domains, or warmth, would average that part out.", "The lowest plasmon is taken as the first energy at which ε₁ rises through zero with an ε₂ under 2, or under 5 if that zero is sharp. The strongest peak of energy loss can lie far higher. Over 8 eV ε₁ often grazes zero, so the plasmon can be many eV wide, and another zero could have counted. Its energy hasn't been tested against measurement.", "The remaining notes are on the crystal's structure and ground state.", "r²SCAN can give a metal moments that are too large, or that the real one lacks, and can choose the wrong order."], "caution": "The crystal's structure or ground state is in some doubt; see the notes after the results.", "values": {"unscreened_plasma_energy_of_free_electrons_eV": 3.84, "least_unscreened_plasma_energy_over_polarisations_eV": 2.7, "polarisation_of_plasmon_and_onset": "across c", "lowest_plasmon_eV": 15.28, "interband_onset_eV": null, "reflectance_percent": {"450 nm": 52, "550 nm": 51, "633 nm": 50, "650 nm": 50}, "permittivity_at_633_nm": {"ε1": 5.9, "ε2": 20}, "interband_ε2": {"0.5 eV": 59, "0.75 eV": 34, "1 eV": 35, "1.25 eV": 25, "1.5 eV": 23, "2 eV": 20, "3 eV": 18, "5 eV": 11}, "colour_CIELAB": {"L*": 77, "a*": -1, "b*": -1, "C*": 1}, "sunlight_absorbed_by_an_opaque_piece_percent": 44, "daylight_through_a_10_nm_film_percent": 21, "width_of_hyperbolic_range_eV": 0.0, "absorption_of_a_small_sphere_in_water_um2_per_um3": {"400 to 700 nm": 12, "700 to 1350 nm": 5.5}, "mean_interband_ε2_from_800_to_2500_nm": 33}, "structure": {"cell": {"a": 2.756, "c": 7.598}, "sites": [["Ti", "2g", 0, 0, 0.2297], ["Ni", "1c", 0.5, 0.5, 0], ["Ga", "1d", 0.5, 0.5, 0.5]], "relaxed_in": "r²SCAN", "starting_structure": "a calculated one from the Alexandria database"}, "ground_state": {"method": "r²SCAN", "program": "dft", "energy_above_hull_meV_per_atom": 78, "magnetic_order": "ferrimagnetic", "kind_of_order_is_decided_in_this_method": false}, "notes_on_the_results": {"notes": ["The free electrons' plasma energy is 3.84 eV (4.3 across c and 2.7 along c). The plasmon is given for light polarised across c, where the crystal conducts best. That polarisation's ε₁ first rises through zero at 0.77 eV, but with an ε₂ of 36 that is too damped to count as a plasmon. The lowest zero that is sharp, or has little loss, is the plasmon at 15.28 eV.", "For light polarised across c, the ε₂ of the transitions between bands is already over 1 at 0.3 eV, the lowest energy that is looked at, so no onset is given. A clear window, in which it stays under 1 just above the plasmon, is looked for only where the plasmon lies under 5 eV.", "The absorption of a small sphere of it in water has no strong, clear peak between 0.5 and 5 eV, but rises to 50 μm² per μm³ by 5 eV. The sphere's plasmon needs ε₁ near −3.5 and a small ε₂.", "From 2.75 eV to 4.08 eV, ε₁ is negative for one polarisation and positive for another, and that is the widest of several such stretches. But to count as hyperbolic it has to be larger in size than ε₂ in both, and no such range is 0.05 eV wide. Within that stretch it comes nearest at 3.45 eV, where ε is −3.6 + 16i across c and 3.4 + 15i along c.", "The remaining notes are on the crystal's structure and ground state.", "The magnetic order is undecided, since most of the net moment is that of Ni spins, alone or in chains or layers, on which the other spins' couplings largely cancel, and no order was obtained that differs only in that these alternate."]}, "run_times": {"this_property": ["r²SCAN single point with independent-particle optics (4 atoms, 3,468 k-points, 1,734-point k-mesh for the optics, 63 bands, k·p interpolation between the k-points, spin-polarised): 2.1 min on 4 vCPUs (AMD EPYC)."]}}